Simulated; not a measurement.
{"what": "Modifying a surface, as before an etch: added HBr, on bare β-Si₃N₄(10-10)", "coverage": "2 HBr molecules in the cell, which is 1.5 per nm², or 1/3 for each (1×1) cell of the unreconstructed face", "series": "The coverage changes, through 1, 2, 3, 4, 6 and 9 in the cell.", "method": "Plane-wave PAW DFT in our DFT code, with a smooth cutoff centred on 570 eV, a Γ-centred 2×2 mesh, a dipole correction, and Gaussian smearing of 0.02 eV, extrapolated to zero. Slabs and gases were relaxed in r²SCAN+rVV10. RPBE, rev-vdW-DF2 and HSE06 are single points on the r²SCAN+rVV10 structures and lattice, and of those only rev-vdW-DF2 has dispersion. The cell keeps the untreated lattice, so a modified layer can be strained. Energies have no zero-point, thermal or spin–orbit terms, and none is a barrier. Each slab's energy had a search for lower electronic states, spin-polarised ones included (a lighter one in HSE06). Each gas is the lowest of a few shapes, in each functional's own lowest spin, which needn't be the measured ground state.", "starting_surface": "H₁₂N₄₈Si₃₆, over 132.4 Å². The slab was cut from the bulk crystal, with six planes of Si. Its lowest layers are held at the bulk's places, and their cut bonds are capped with H. Its top was annealed with the learned potential PET-MAD-S 1.6, and r²SCAN+rVV10 then chose among several forms. This is the cleaved face, on which half of the threefold Si atoms have sunk towards a fourth N. It has states in the gap.", "search": "Basin hopping with short anneals, on the learned potentials PET-MAD-XS and PET-MAD-S (1.6), which have no spin, tried 5,250 structures, with the added atoms on the surface, in its bonds and beneath it. From the lowest, 200 more were tried on another learned potential. The lowest structures with other added elements were also tried here, first on a learned potential. The surface's own atoms could move, but none was added or lost. A structure didn't count if a molecule had come off (but for a hydride that hydrogen bonds hold), if two like added atoms had bonded, if one lay among the held atoms, or if it stood over 6 Å above the starting top. DFT calculated 20 of them and relaxed 17, with PET-MAD-S choosing the optimiser's steps. The lowest in this cell needn't be the real surface's form, nor one that it can reach.", "known_errors": "This surface's values haven't been checked against measurements. On elemental metals, r²SCAN+rVV10 overbound 14 measured adatoms by a mean 12% of their bonds (0.41 eV), and RPBE erred by 5%. Against nine measured enthalpies of reactions among main-group gases, the bare electronic energies were off by a mean 2% (0.16 eV) in r²SCAN+rVV10, 8% in RPBE, 5% in rev-vdW-DF2 and 2% in HSE06. Against four of tungsten's fluorides, which also lack spin–orbit coupling, r²SCAN+rVV10 overbound by a mean 7% (0.9 eV). Removal energies haven't been checked against measurements, and aren't etch rates. They can jump by several eV between coverages, with how well the hole heals. Of about 1,600 whose remaining atoms another calculation also reached, a fifth were over 10% lower with the rest in its lowest known form. RPBE's removal energies can be far below the others'. In one test each on Si, TiN and HfO₂, relaxing the slabs in RPBE at its own volume raised them by 1, 5 and 19% (up to 0.65 eV), which closed under a fifth of that difference. A second search, twice as hard and from another seed, ended over 0.05 eV a cell above or below the first in 3 of 78 plain overlayers, and in 33 of 76 rebuilt layers. Those 33 differed by a median 3% of the mean reaction energy (0.04 eV), and four by over 10%. On the same structures and one k-point, VASP differed from our DFT code by a mean 0.7% in both 173 reaction energies (0.01 eV) and 100 removal energies (0.03 eV). Lower structures can still have been missed. A rebuilt layer's shift of levels depends on the structure that its search ended in, which all the methods share. In 76 such layers a second search moved it by a mean 22% (0.24 eV) in r²SCAN+rVV10, and by up to 2 eV, with a change of sign. It moved 78 plain overlayers' shifts by a mean 4%, and seven of those by 0.05 to 0.5 eV.", "lowest_structure_in_r²SCAN+rVV10": "Back bonds broken in the cell: 3. Added atoms that lie beneath a neighbour, other than H on N, O or a halogen: 0. Still whole: 0 of the 2 HBr.", "reaction_energies_eV (negative is downhill)": [{"reaction": "HBr(g) → HBr(surface, split or whole)", "mean_from_the_starting_surface": {"r²SCAN+rVV10": -4.32, "RPBE": -3.67, "rev-vdW-DF2": -4.03, "HSE06": -4.16}, "methods_on_its_sign": "they agree", "mean_from_1_to_2_in_the_cell": {"r²SCAN+rVV10": -4.44, "RPBE": -3.77, "rev-vdW-DF2": -4.14, "HSE06": -4.28}}], "the_modified_layer": {"about": "All in r²SCAN+rVV10, as means over each group. For the surface's own atoms, two numbers are the values before and after the modification. Bonds are judged by distance. A back bond joins two of the starting surface's atoms, other than H and terminal groups, and counts as broken once it's 25% longer or another atom has gone into it. ICOHP (more negative for a stronger covalent bond, and not a bond energy) and the bond order ICOBI come from our DFT code's own, still provisional projection, and compare only between bonds of the same elements. Bader's charges are left out where their basins are in doubt. Löwdin's depend on the projection, and show only trends.", "added_atoms": [{"atoms": "2 Br, bonded to 1 Si", "height_over_those_Å": 2.2, "Bader_charge_e": -0.73, "Löwdin_charge_e": -0.19, "Br–Si": {"length_Å": 2.208, "ICOHP_eV": -6.99, "ICOBI": 0.91}}, {"atoms": "2 H, bonded to 1 N", "height_over_those_Å": 0.75, "Bader_charge_e": 0.45, "Löwdin_charge_e": 0.35, "H–N": {"length_Å": 1.017, "ICOHP_eV": -8.6, "ICOBI": 0.81}}], "lowest_and_highest_added_atom_over_the_starting_top_Å": [0.7, 2.64], "mean_distance_to_the_nearest_like_added_atom_Å": {"H": 7.28, "Br": 5.81}, "the_surface's_atoms": [{"atoms": "2 N, bonded to 1 H of the added atoms", "rise_Å": -0.04, "Bader_charge_e": [-2.28, -2.04], "change_of_Löwdin_charge_e": 0.05, "back_bonds_an_atom": {"before": 2.0, "kept": 2.0}, "kept_back_bonds": {"to": "Si", "length_Å": [1.614, 1.69], "ICOHP_eV": [-10.63, -8.65], "ICOBI": [1.145, 0.843]}}, {"atoms": "2 Si, bonded to 1 Br of the added atoms", "rise_Å": 0.5, "Bader_charge_e": [3.12, 3.13], "change_of_Löwdin_charge_e": -0.16, "back_bonds_an_atom": {"before": 3.0, "kept": 3.0}, "kept_back_bonds": {"to": "N", "length_Å": [1.644, 1.72], "ICOHP_eV": [-9.75, -8.05], "ICOBI": [1.032, 0.795]}}], "broken_back_bonds_in_the_cell": 3}, "levels_eV": {"about": "The edges are the highest filled and lowest empty levels on the mesh, from the vacuum over the top face. The whole slab's are often states of its untreated back, so the upper half's take only levels with a third or more of their weight above about the starting slab's middle, and can jump by 1 eV or more as a level crosses that share. They are a thin slab's, which may be surface states, and aren't the bulk's ionisation energy or electron affinity.", "edges": {"r²SCAN+rVV10": {"before": {"whole_slab": [-5.14, -3.24], "upper_half": [-5.14, -3.24]}, "after": {"whole_slab": [-5.34, -2.95], "upper_half": [-5.34, -2.95]}}, "HSE06": {"before": {"whole_slab": [-5.7, -2.94], "upper_half": [-5.7, -2.94]}, "after": {"whole_slab": [-5.92, -2.69], "upper_half": [-5.92, -2.69]}}}, "rise_of_the_vacuum_level_over_the_held_atoms'_potential": {"r²SCAN+rVV10": -0.45, "RPBE": -0.41, "rev-vdW-DF2": -0.45, "HSE06": -0.46}}, "other_structures": {"others_that_r²SCAN+rVV10_relaxed_to_within_0.01_to_0.2_eV_a_cell": 3}, "structure": {"about": "Relaxed in r²SCAN+rVV10, in Cartesian Å, and without its 36 deepest atoms.", "cell": [[11.558, 0.0, 0.0], [-1.572, 11.451, 0.0], [0.0, 0.0, 26.0]], "added": ["Br 9.98 1.47 11.02", "Br 5.60 5.30 11.02", "H 6.36 9.46 9.09", "H 2.45 2.80 9.08"], "others": ["Si 10.04 1.58 8.81", "Si 5.69 5.38 8.81", "N 4.12 1.48 8.39", "N 4.82 10.95 8.39", "N 9.10 7.19 8.38", "N -0.19 5.21 8.38", "N 6.94 9.10 8.34", "N 2.00 3.33 8.34", "N 0.13 1.28 8.33", "N 5.16 6.97 8.33", "N 2.95 8.89 8.30", "N 0.76 10.79 8.30", "N 9.52 3.13 8.28", "N 7.29 5.07 8.28", "Si 1.32 9.23 8.21", "Si 3.56 7.34 8.16", "Si -0.85 11.19 8.15", "Si 7.92 3.54 8.14", "N 9.03 0.41 8.12", "N 4.65 4.23 8.12", "N 0.25 8.01 8.09", "N 6.83 2.31 8.07", "N 2.46 6.13 8.06", "N 9.64 9.95 8.06", "Si 7.33 0.65 7.71", "Si 5.12 2.58 7.71", "Si 0.72 6.34 7.69", "Si 10.09 8.26 7.69", "Si 7.96 10.28 7.67", "Si 3.01 4.51 7.67", "Si 8.31 6.21 7.36", "Si 10.52 4.28 7.36", "Si 3.37 0.51 7.34", "Si 3.97 10.06 7.34", "Si 1.08 2.37 7.30", "Si 6.12 8.05 7.30", "N 2.05 1.22 6.38", "N 4.86 8.86 6.38", "N 9.24 5.05 6.38", "N 2.71 10.81 6.37", "N 7.13 7.05 6.35", "N -0.05 3.23 6.35", "N 7.86 10.13 5.94", "N 2.87 4.41 5.94", "N 5.06 2.51 5.94", "N 7.26 0.60 5.94", "N 0.71 6.35 5.93", "N 10.08 8.26 5.93", "Si 6.14 1.52 5.00", "Si 6.75 11.06 5.00", "Si 3.95 3.42 5.00", "Si 8.94 9.15 5.00", "Si -0.43 7.24 5.00", "Si 1.76 5.33 5.00", "Si 2.61 10.73 4.63", "Si 4.80 8.82 4.63", "Si 2.00 1.19 4.63", "Si 6.99 6.91 4.63", "Si 9.18 5.00 4.63", "Si -0.19 3.10 4.63"]}, "run_times": ["r²SCAN+rVV10 relaxation of the starting surface in our DFT code, with other functionals' single points (96 atoms): 328 s on 16 vCPUs (AMD EPYC).", "r²SCAN+rVV10 relaxations of a gas in our DFT code, with other functionals' single points (2 atoms): 320 s on 8 vCPUs (AMD EPYC).", "relaxations with the treatment undone, on the learned potential PET-MAD-S (1.6): 33 s on 16 vCPUs (AMD EPYC 9755).", "HSE06 single points in our DFT code, from r²SCAN+rVV10's states (96 atoms): 635 s on 32 vCPUs (Intel Xeon).", "basin hopping on the learned potentials PET-MAD-XS and PET-MAD-S (1.6), 2 runs (100 atoms): 945 to 1,329 s each on 16 vCPUs (Intel Xeon).", "random changes to structures, with no calculation: 6 s on 4 vCPUs (Intel Xeon).", "relaxations with a learned potential, and not DFT, 2 runs (100 atoms): 1 to 24 s each on one shared H100.", "r²SCAN+rVV10 relaxations of a coverage's candidates in our DFT code, with other functionals' single points (100 atoms): 1,745 s on 16 vCPUs (AMD EPYC).", "a look for atoms to remove, on the learned potential PET-MAD-S (1.6): 2 s on 16 vCPUs (Intel Xeon).", "HSE06 single points in our DFT code, from r²SCAN+rVV10's states (100 atoms): 27 s on one H100."]}